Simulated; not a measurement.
{"material": "amorphous SiO₂/largely crystalline HfO₂ with an oxide layer of 75% Ti and 25% Lu", "family": "dipole layers between amorphous silica and largely crystalline hafnia", "design": {"dopant": "Ti", "codopant": "Lu", "share": 25}, "added_cations_1e14_per_cm2": {"Lu": 1.81, "Ti": 5.44}, "method": "Learned potentials made this structure. NEP89 quenched the two films, and PET-MAD relaxed them, and then, with every mass set to 25 u, melted the middle of the stack at 5000 K, held it at 3200 K for 4.5 ps, cooled it to 1400 K in 9 ps and then to 100 K, and relaxed it. r²SCAN at 500 eV (PAW, Γ point, dipole correction) then relaxed it for up to 12 steps, towards 0.12 eV/Å. Atoms tagged 0 stayed where the potentials put them, and those tagged 2 moved as one body. The undoped stacks' and crystalline oxides' values were calculated beforehand in the DFT code, with the same PAW files. A threshold shift is the vacuum step of a blank, which is the same stack with a layer of HfO₂, less this stack's.", "check_against_measurements": "This method missed its check: for six elements, differences between mean shifts were 0.32 V off, where 0.25 was allowed and predicting no change gives 0.44. That supports a large change's direction, and not its size. The other quantities are unchecked. No measured shift was compared for Lu. Measured with Ti alone, in other stacks: about +0.25 V for 1 nm of its oxide (Maeng et al., Applied Physics Letters 96, 082905, 2010).", "limits": "There is no silicon channel, gate metal or fixed charge, and the layer was put at the interface by hand. The potentials have no explicit long-range electrostatics. PET-MAD's energies favour large dipoles more than r²SCAN's do, so it probably exaggerates differences between layers. The slab's free faces can set its gap. The melt's height is fixed by an assumed volume for each oxide, which the added thickness mostly repeats.", "note": "This is one small glass. Its step scatters from glass to glass by 0.6 to 1.2 V, depending on the layer, so only the mean of many is a prediction. A state's shares are as the DFT code divides it among the atoms, and another division would give other shares.", "zero_of_the_shifts": "The blank only adds HfO₂ to HfO₂, which should shift nothing, yet its vacuum step lies 0.26 ± 0.05 V from that of the stack with no layer, for an unknown cause. So the zero of these shifts is unsure by about that much, and those from the blank were mostly more negative than the measured ones. This layer's mean shift is negative from the blank and positive from the stack with no layer, so the calculation doesn't show which way it moves a threshold.", "threshold_shift_of_all_cells_V": {"mean": -0.099, "standard_error": 0.064, "cells": 126, "mean_from_the_stack_with_no_layer": 0.167}, "r2SCAN": {"vacuum_step_hafnia_less_silica_eV": -3.051, "slab_gap_eV": 2.213, "highest_filled_state_shares": {"O": 0.86, "Si": 0.03, "Hf": 0.0, "Ti": 0.0, "Lu": 0.11}, "lowest_empty_state_shares": {"O": 0.2, "Si": 0.0, "Hf": 0.05, "Ti": 0.75, "Lu": 0.0}, "threshold_shift_V": 2.284, "largest_force_left_eV_per_angstrom": 0.075, "dopants": {"Lu": {"effective_coordination_number": 5.36, "oxygen_bond_angstrom": 2.172, "share_of_its_oxygens_on_Si": 0.42, "share_of_its_oxygens_on_Hf": 0.5}, "Ti": {"effective_coordination_number": 4.51, "oxygen_bond_angstrom": 1.878, "share_of_its_oxygens_on_Si": 0.24, "share_of_its_oxygens_on_Hf": 0.68}}, "Si_O_Si_bridges": 42, "oxygens_on_one_Si": 12, "O_O_bonds": 0}, "structure_from_the_learned_potentials": {"cell_angstrom": [10.5, 10.5, 29.0], "elements": "O Si Si O O Si Si O O Si O O O O O O Si Si O O O O O Si O O O O O Si O O Si Si Si O O O O O Si O Si O O Si O Si O O O O O O Si Si Si O Si O Si O O O O O Si Si Si O O O O O Hf O O O O O Hf O Hf O Hf O O O O Hf O O O O O Hf O Hf Hf O Hf O O Hf Hf O O O O Hf O O Hf O O Hf Hf O Hf Hf O Hf Hf O O O Hf O O O O Hf O Hf O O Hf Hf O O O O O O Ti O Ti O O O O O Lu Ti O Ti Ti O Lu O Ti O O O O O O", "tags": "10001001011011011111001100001111101001110010110010011001110010110010011122221221212122121122222112222121121211221221121211111121211221122211111111111111111111111111111", "positions_angstrom": [[2.12, 6.92, 10.411], [0.858, 0.258, 6.564], [0.683, 7.931, 6.216], [0.767, 7.976, 7.846], [5.627, 9.15, 16.362], [5.648, 7.048, 6.471], [1.409, 3.101, 6.629], [6.348, 7.047, 15.069], [6.904, 7.275, 5.418], [4.988, 2.042, 10.837], [10.342, 0.241, 11.483], [8.52, 2.298, 8.091], [3.58, 2.126, 9.99], [5.419, 3.44, 11.551], [2.857, 6.079, 7.936], [0.799, 8.277, 12.333], [2.754, 5.199, 13.767], [6.356, 3.186, 15.541], [4.728, 0.97, 12.026], [1.757, 9.502, 10.237], [10.346, 3.455, 6.371], [1.143, 9.414, 5.682], [6.02, 6.671, 18.084], [10.114, 1.87, 11.435], [4.306, 6.373, 5.815], [8.108, 4.556, 6.87], [7.948, 8.412, 7.503], [8.141, 2.042, 5.618], [6.296, 1.675, 9.906], [7.616, 2.534, 9.459], [7.904, 7.307, 11.119], [1.567, 5.782, 12.821], [5.524, 4.433, 12.808], [8.178, 8.204, 5.882], [3.848, 10.173, 12.492], [1.36, 10.481, 8.087], [1.685, 6.778, 5.688], [0.956, 2.507, 10.735], [6.41, 9.334, 9.479], [3.031, 6.233, 15.007], [8.206, 0.493, 6.172], [6.148, 6.028, 7.619], [7.531, 6.923, 12.694], [6.993, 0.261, 7.267], [9.87, 2.22, 13.006], [1.132, 9.77, 11.711], [1.627, 2.932, 8.216], [8.802, 3.104, 6.695], [9.916, 8.553, 9.686], [5.395, 8.51, 7.2], [6.852, 3.969, 9.121], [10.209, 6.253, 10.974], [4.611, 6.297, 9.933], [9.749, 0.4, 6.686], [2.838, 5.842, 6.342], [2.186, 2.962, 9.751], [9.17, 7.126, 10.06], [5.613, 3.561, 14.172], [6.639, 9.308, 7.935], [1.596, 1.596, 5.996], [1.088, 6.791, 11.646], [2.412, 4.269, 6.056], [8.772, 7.152, 13.71], [2.246, 0.038, 12.602], [9.667, 7.594, 5.693], [8.064, 9.692, 5.177], [3.118, 5.937, 9.559], [0.899, 9.18, 8.937], [7.376, 5.182, 8.187], [8.497, 6.136, 8.94], [8.758, 2.336, 10.623], [2.607, 4.478, 10.051], [4.527, 6.65, 22.012], [4.197, 8.399, 23.822], [3.048, 10.15, 23.396], [7.006, 4.9, 23.776], [0.328, 10.129, 18.211], [9.45, 8.402, 23.82], [7.048, 10.153, 21.817], [0.139, 2.079, 16.006], [0.385, 1.4, 22.29], [8.777, 8.048, 16.54], [5.641, 4.899, 22.298], [8.962, 5.168, 16.338], [3.051, 3.149, 23.394], [1.754, 4.905, 23.773], [8.224, 8.762, 19.468], [7.054, 6.644, 21.815], [5.963, 1.324, 20.337], [7.391, 6.323, 16.491], [4.524, 3.15, 22.003], [4.523, 10.152, 22.012], [9.776, 6.653, 22.007], [1.752, 1.4, 23.762], [9.449, 4.905, 23.823], [4.119, 1.508, 17.759], [3.058, 8.415, 19.837], [8.304, 6.65, 23.4], [5.64, 1.402, 22.301], [9.447, 1.396, 23.818], [8.303, 3.151, 23.405], [3.231, 10.154, 17.993], [1.799, 3.154, 21.81], [4.748, 4.859, 18.328], [9.872, 1.517, 18.243], [7.055, 3.15, 21.818], [7.118, 10.239, 14.696], [9.775, 3.154, 22.014], [0.847, 7.792, 15.606], [9.304, 1.427, 14.715], [9.769, 10.15, 22.002], [7.008, 8.399, 23.768], [2.042, 3.27, 19.684], [1.799, 10.147, 21.809], [1.804, 6.649, 21.81], [7.112, 2.924, 19.73], [9.846, 8.34, 18.373], [4.194, 1.404, 23.822], [2.053, 6.69, 19.7], [3.051, 6.649, 23.398], [6.222, 4.948, 20.03], [1.945, 10.194, 19.6], [7.154, 6.896, 19.775], [3.327, 6.636, 17.808], [3.331, 4.973, 19.852], [5.965, 0.018, 18.286], [0.39, 4.904, 22.295], [8.728, 6.338, 18.716], [1.756, 8.402, 23.767], [9.814, 9.969, 14.512], [8.487, 0.639, 16.926], [8.303, 10.149, 23.399], [7.005, 1.404, 23.777], [10.069, 4.881, 17.924], [0.536, 8.348, 20.14], [4.196, 4.896, 23.817], [0.389, 8.403, 22.292], [5.637, 8.401, 22.298], [5.517, 2.986, 18.57], [0.582, 1.43, 20.098], [0.673, 4.926, 20.06], [8.314, 1.09, 19.589], [6.168, 4.503, 16.548], [5.848, 8.469, 20.142], [5.872, 8.826, 14.498], [2.862, 1.608, 16.217], [6.771, 0.21, 16.424], [4.026, 8.974, 11.484], [6.811, 5.447, 12.665], [8.746, 3.375, 18.599], [3.1, 1.535, 19.594], [4.117, 5.227, 12.894], [4.607, 8.564, 18.234], [9.757, 8.258, 14.876], [7.832, 2.682, 15.189], [1.953, 6.552, 16.4], [1.829, 3.033, 16.097], [6.366, 8.068, 12.793], [5.56, 7.95, 10.71], [0.708, 6.799, 18.109], [7.004, 10.298, 19.828], [0.764, 3.068, 18.118], [1.167, 4.931, 16.519], [4.374, 9.67, 13.964], [3.245, 3.533, 17.715], [5.685, 1.804, 16.246], [2.358, 3.773, 14.476]]}, "structure_after_r2SCAN": {"cell_angstrom": [10.5, 10.5, 29.0], "elements": "O Si Si O O Si Si O O Si O O O O O O Si Si O O O O O Si O O O O O Si O O Si Si Si O O O O O Si O Si O O Si O Si O O O O O O Si Si Si O Si O Si O O O O O Si Si Si O O O O O Hf O O O O O Hf O Hf O Hf O O O O Hf O O O O O Hf O Hf Hf O Hf O O Hf Hf O O O O Hf O O Hf O O Hf Hf O Hf Hf O Hf Hf O O O Hf O O O O Hf O Hf O O Hf Hf O O O O O O Ti O Ti O O O O O Lu Ti O Ti Ti O Lu O Ti O O O O O O", "tags": "10001001011011011111001100001111101001110010110010011001110010110010011122221221212122121122222112222121121211221221121211111121211221122211111111111111111111111111111", "positions_angstrom": [[2.09, 7.023, 10.379], [0.858, 0.258, 6.564], [0.683, 7.931, 6.216], [0.767, 7.976, 7.846], [5.855, 9.577, 16.293], [5.648, 7.048, 6.471], [1.409, 3.101, 6.629], [6.407, 7.462, 14.982], [6.904, 7.275, 5.418], [5.004, 2.16, 10.823], [10.328, 0.351, 11.492], [8.52, 2.298, 8.091], [3.609, 2.256, 9.97], [5.464, 3.564, 11.53], [2.857, 6.079, 7.936], [0.74, 8.41, 12.334], [2.763, 5.423, 13.688], [6.399, 3.609, 15.48], [4.704, 1.105, 12.018], [1.74, 9.57, 10.245], [10.346, 3.455, 6.371], [1.143, 9.414, 5.682], [6.095, 7.159, 17.967], [10.122, 1.975, 11.409], [4.306, 6.373, 5.815], [8.108, 4.556, 6.87], [7.948, 8.412, 7.503], [8.141, 2.042, 5.618], [6.306, 1.709, 9.936], [7.623, 2.55, 9.449], [7.918, 7.462, 11.054], [1.517, 5.982, 12.83], [5.499, 4.669, 12.689], [8.178, 8.204, 5.882], [3.843, 10.304, 12.484], [1.36, 10.481, 8.087], [1.685, 6.778, 5.688], [0.981, 2.568, 10.735], [6.385, 9.38, 9.474], [3.146, 6.453, 14.906], [8.206, 0.493, 6.172], [6.148, 6.028, 7.619], [7.565, 7.185, 12.636], [6.993, 0.261, 7.267], [9.869, 2.394, 12.967], [1.121, 9.892, 11.698], [1.627, 2.932, 8.216], [8.802, 3.104, 6.695], [9.917, 8.615, 9.66], [5.395, 8.51, 7.2], [6.852, 3.969, 9.121], [10.186, 6.346, 10.964], [4.578, 6.35, 9.939], [9.749, 0.4, 6.686], [2.838, 5.842, 6.342], [2.186, 3.039, 9.736], [9.163, 7.189, 10.005], [5.64, 3.92, 14.115], [6.639, 9.308, 7.935], [1.596, 1.596, 5.996], [1.05, 6.93, 11.609], [2.412, 4.269, 6.056], [8.806, 7.343, 13.661], [2.24, 0.137, 12.607], [9.667, 7.594, 5.693], [8.064, 9.692, 5.177], [3.085, 5.998, 9.552], [0.899, 9.18, 8.937], [7.376, 5.182, 8.187], [8.49, 6.144, 8.945], [8.766, 2.414, 10.613], [2.536, 4.565, 10.07], [4.576, 7.172, 21.887], [4.246, 8.922, 23.698], [3.097, 10.672, 23.272], [7.055, 5.422, 23.651], [0.405, 10.613, 18.093], [9.499, 8.925, 23.695], [7.097, 10.676, 21.692], [0.094, 2.403, 15.966], [0.434, 1.923, 22.165], [8.946, 8.407, 16.355], [5.69, 5.422, 22.173], [9.019, 5.568, 16.235], [3.1, 3.672, 23.269], [1.802, 5.428, 23.648], [8.255, 9.266, 19.254], [7.103, 7.166, 21.69], [6.002, 1.838, 20.219], [7.483, 6.774, 16.392], [4.573, 3.672, 21.878], [4.572, 10.675, 21.887], [9.824, 7.176, 21.882], [1.801, 1.923, 23.638], [9.498, 5.428, 23.698], [4.176, 1.994, 17.714], [3.114, 8.897, 19.736], [8.353, 7.173, 23.275], [5.688, 1.925, 22.176], [9.496, 1.918, 23.693], [8.352, 3.674, 23.28], [3.298, 10.633, 17.921], [1.848, 3.676, 21.685], [4.805, 5.349, 18.231], [9.913, 1.983, 18.124], [7.104, 3.673, 21.693], [7.216, 10.777, 14.565], [9.824, 3.677, 21.889], [1.029, 8.172, 15.429], [9.259, 1.67, 14.663], [9.818, 10.673, 21.877], [7.057, 8.922, 23.643], [2.102, 3.779, 19.556], [1.848, 10.67, 21.684], [1.852, 7.172, 21.685], [7.174, 3.425, 19.618], [9.904, 8.841, 18.188], [4.242, 1.927, 23.697], [2.097, 7.192, 19.571], [3.1, 7.172, 23.273], [6.275, 5.467, 19.923], [1.987, 10.679, 19.487], [7.223, 7.41, 19.641], [3.41, 7.111, 17.697], [3.384, 5.486, 19.758], [5.966, 0.534, 18.187], [0.439, 5.427, 22.17], [8.793, 6.829, 18.59], [1.805, 8.925, 23.642], [9.874, 10.236, 14.4], [8.537, 0.954, 16.868], [8.351, 10.672, 23.274], [7.054, 1.927, 23.652], [10.128, 5.361, 17.806], [0.575, 8.846, 20.008], [4.244, 5.418, 23.692], [0.438, 8.926, 22.167], [5.686, 8.924, 22.173], [5.581, 3.496, 18.478], [0.612, 1.93, 19.981], [0.723, 5.429, 19.937], [8.342, 1.587, 19.463], [6.242, 4.953, 16.449], [5.904, 8.98, 20.024], [6.036, 9.236, 14.383], [2.849, 2.021, 16.227], [6.812, 0.692, 16.308], [4.023, 9.058, 11.538], [6.703, 5.782, 12.565], [8.811, 3.858, 18.503], [3.131, 2.025, 19.532], [4.056, 5.393, 12.73], [4.672, 9.039, 18.122], [9.919, 8.52, 14.668], [7.862, 3.027, 15.19], [2.079, 6.94, 16.259], [1.775, 3.39, 16.038], [6.52, 8.451, 12.729], [5.539, 8.011, 10.707], [0.78, 7.297, 17.962], [7.031, 10.801, 19.693], [0.809, 3.535, 17.996], [1.223, 5.357, 16.415], [4.428, 9.89, 13.975], [3.3, 4.008, 17.662], [5.675, 2.267, 16.186], [2.346, 4.022, 14.41]]}, "run_times": ["melt and quench of 2 cells with the learned potential PET-MAD, 64 runs (167 atoms): 2,076 to 5,847 s each on 4 vCPUs (AMD EPYC, Intel Xeon).", "r²SCAN relaxation, 128 runs (167 atoms): 122 to 1,165 s each on 16 vCPUs (AMD EPYC, Intel Xeon).", "HSE06 single point, 4 runs (167 atoms): 754 to 1,381 s each on 16 vCPUs (Intel Xeon)."]}